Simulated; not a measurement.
{"formula": "RbCeCu2P2", "space_group": "P-3m1", "property": "band gap", "method": {"name": "HSE06, without phonons or spin–orbit coupling", "program": "dft", "known_error": "In our tests HSE06 closed several narrow gaps, of up to 0.3 eV, and an optical one of 0.75 eV. A zero can also be false where the real crystal has a lower symmetry."}, "notes": ["The run keeps the crystal's symmetry, so it could miss a gap that needs orbitals or charges to order.", "The remaining notes are on the crystal's structure and ground state.", "r²SCAN leaves the 4f electron of trivalent Ce at the Fermi level, which can make an insulator a metal. A partly filled 4f shell has several states in r²SCAN, and a calculation can end in one that is up to 0.1 eV per atom above the lowest.", "r²SCAN can give a metal moments that are too large, or that the real one lacks, and can choose the wrong order."], "caution": "The crystal's structure or ground state is in some doubt; see the notes after the results.", "values": {"band_gap_eV": 0.0}, "structure": {"cell": {"a": 4.065, "c": 9.187}, "sites": [["Rb", "1a", 0, 0, 0], ["Ce", "1b", 0, 0, 0.5], ["Cu", "2d", "1/3", "2/3", 0.285], ["P", "2d", "1/3", "2/3", 0.705]], "relaxed_in": "r²SCAN", "starting_structure": "a calculated one from the Alexandria database"}, "ground_state": {"method": "r²SCAN", "program": "dft", "energy_above_hull_meV_per_atom": 0, "band_gap_eV": 0.0, "magnetic_order": "antiferromagnetic", "kind_of_order_is_decided_in_this_method": false}, "notes_on_the_results": {"notes": ["The bands touch, cross or nearly do, so any gap is under 0.05 eV.", "The band edges aren't followed once the gap has closed, so how far the bands overlap or have crossed is unknown.", "The remaining notes are on the crystal's structure and ground state.", "The magnetic order is undecided, since the lowest states are too close to rank with confidence."]}, "run_times": {"this_property": ["HSE06 single point with band energies (12 atoms, 98 k-points, bands at 6 k-points, spin-polarised): 23 min on 16 vCPUs (Intel Xeon).", "HSE06 single point with band energies (12 atoms, 98 k-points, bands at 6 k-points, spin-polarised): 3.9 min on 32 vCPUs (Intel Xeon).", "PBEsol+U single point, with its SCF unconverged (12 atoms, 16 k-points, spin-polarised): 38 s on 4 vCPUs (Intel Xeon).", "PBEsol+U single point, 2 runs (12 atoms, 16 k-points, spin-polarised): 13 to 41 s each on 4 vCPUs (Intel Xeon).", "PBEsol+U search for the lowest filling of the orbitals (12 atoms, 16 k-points, spin-polarised, light settings): 20 s on 4 vCPUs (Intel Xeon).", "Together these used 8.2 vCPU-hours."]}}